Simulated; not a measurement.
{"formula": "NbFeGe", "space_group": "Amm2", "property": "relaxed structure and formation energy", "method": {"name": "r²SCAN", "program": "dft", "known_error": "On magnetic metals in our tests, it missed measured formation enthalpies by 0.08 eV per atom and volumes by 2% on average. Its competing phases and elements may have used one too. Put on one zero, their energies agreed within 0.13 meV per atom in nine of ten, but about one magnetic run in fifty ended in another state."}, "notes": ["A learned potential took the relaxation's first steps, and DFT finished it. No distortion of lower symmetry was looked for, except any that an order of spins or orbitals brings, so the crystal may be unstable against one.", "The hull is built from a list of measured and predicted phases of these elements, in the same method. Most of those were relaxed by a learned potential and then loosely by DFT, which in a few left the potential's cell as it was.", "In our tests the cohesive energies of 22 transition metals missed by 0.4 eV per atom on average, and a compound carries its elements' errors in proportion.", "The states at the Fermi level are averaged over about 0.1 eV.", "A label such as Nb1 counts that element's sites, in the structure's order.", "The formation energy is relative to bcc Nb, ferromagnetic bcc Fe and diamond Ge.", "r²SCAN puts the magnetic metals Cr, Fe and Co too low in energy beside many of their compounds, so one that has been made can seem unstable, most of all where that element is among its competing phases. In our tests, the formation energies of CoSb, Co₂P, Zr₂Co, HfCo₂, FeGe, FeSi and Cr₃Si lay about 0.1 to 0.2 eV per atom above measured ones, but those of Pt's alloys with Cr or Fe (CrPt₃, FePt, FePt₃ and Fe₃Pt) lay about as far below.", "r²SCAN can give a metal moments that are too large, or that the real one lacks, and can choose the wrong order."], "structure": {"cell": {"a": 3.553, "b": 11.305, "c": 6.566}, "sites": [["Nb", "2a", 0, 0, 0], ["Nb", "4d", 0, 0.204, 0.3844], ["Fe", "2b", 0.5, 0, 0.3408], ["Fe", "4e", 0.5, 0.129, 0.714], ["Ge", "2a", 0, 0, 0.5929], ["Ge", "4e", 0.5, 0.1654, 0.0888]], "relaxed_in": "r²SCAN", "before_relaxation": {"source": "a calculated one from the Materials Project", "space_group": "Ima2", "cell": {"a": 7.108, "b": 11.259, "c": 6.567}, "sites": [["Nb", "4b", 0.25, 0.0005, 0], ["Nb", "4b", 0.25, 0.2174, 0.3679], ["Nb", "4b", 0.25, 0.6944, 0.8887], ["Fe", "4a", 0, 0, 0.3411], ["Fe", "8c", 0.0379, 0.6251, 0.2147], ["Ge", "4b", 0.25, 0.0278, 0.5956], ["Ge", "8c", 0.0044, 0.6674, 0.5866]]}}, "values": {"formation_energy_eV_per_atom": -0.35, "energy_above_hull_meV_per_atom": 19, "cohesive_energy_eV_per_atom": 5.34, "band_gap_eV": 0.0, "states_at_fermi_level_per_eV_per_atom": 0.52, "unenhanced_sommerfeld_coefficient_mJ_per_K2_per_mol_of_atoms": 1.22, "density_g_per_cm3": 8.36, "volume_Å3_per_atom": 14.65, "magnetic_order": "antiferromagnetic", "kind_of_order_is_decided_in_this_method": true, "net_moment_μB_per_formula_unit": 0.0, "dimensions_of_bonding": 3, "is_polar": false, "nearest_neighbours_Å": {"Fe–Ge": 2.43, "Nb–Ge": 2.64}, "neighbours": {"Nb1": "5 Ge (4 at 2.64 and 1 at 2.67 Å), 6 Fe (2 at 2.86 and 4 at 2.97 Å) and 4 Nb (2 at 3.42 and 2 at 3.43 Å)", "Nb2": "5 Ge (4 at 2.67 and 1 at 2.68 Å), 6 Fe (2 at 2.82 and 4 at 2.93 Å) and 4 Nb (1 at 3.42, 1 at 3.43 and 2 at 3.44 Å)", "Fe1": "4 Ge (2 at 2.43 and 2 at 2.50 Å), 2 Fe at 2.85 Å and 6 Nb (2 at 2.86 and 4 at 2.93 Å)", "Fe2": "4 Ge (2 at 2.43, 1 at 2.47 and 1 at 2.49 Å), 6 Nb (2 at 2.82, 2 at 2.93 and 2 at 2.97 Å) and 2 Fe at 2.85 and 2.92 Å", "Ge1": "6 Fe at 2.43 Å and 3 Nb (1 at 2.67 and 2 at 2.68 Å)", "Ge2": "3 Fe (1 at 2.47, 1 at 2.49 and 1 at 2.50 Å) and 6 Nb (2 at 2.64 and 4 at 2.67 Å)"}, "shortest_distances_of_other_pairs_Å": {"Ge–Ge": 3.55}, "lowest_mixture_of_other_formulas": [{"formula": "Nb5Ge3", "space_group": "I4/mcm", "share_of_atoms": 0.508, "formation_energy_eV_per_atom": -0.555, "structure_is_from": "Alexandria"}, {"formula": "Fe3Ge", "space_group": "Pm-3m", "share_of_atoms": 0.444, "formation_energy_eV_per_atom": -0.075, "structure_is_from": "the Materials Project"}, {"formula": "NbGe2", "space_group": "P6_222", "share_of_atoms": 0.048, "formation_energy_eV_per_atom": -0.329, "structure_is_from": "the Materials Project"}], "energy_above_that_mixture_meV_per_atom": -18}, "notes_on_the_results": {"notes": ["The crystal's structure is within 0.1 Å of space group P-62m.", "The crystal's relaxation began in space group Ima2 with 18 atoms in the primitive cell, and ended within 0.03 Å of the higher symmetry of space group Amm2.", "The crystal lies 19 meV per atom above another structure of this formula, one from our own calculations in space group P4/nmm. That structure has a formation energy of −0.368 eV per atom and 14.9 Å³ per atom, and is listed with 6 atoms in its primitive cell. On its own mesh of k-points, that structure's gap is zero in r²SCAN."]}, "run_times": {"relaxation_and_ground_state": ["r²SCAN single point, 3 runs (18 atoms): from 20 s (32 k-points, spin-polarised) to 25 s (180 k-points, light settings) on 4 vCPUs (AMD EPYC), summing to 67 s.", "r²SCAN single point, 35 runs (spin-polarised): from 13 s (18 atoms, 144 k-points, light settings) to 70 s (36 atoms, 180 k-points) on 16 vCPUs (AMD EPYC), summing to 17 min.", "r²SCAN relaxation, 9 runs (spin-polarised): from 41 s (18 atoms, 144 k-points, 6 steps) to 2.9 min (36 atoms, 72 k-points, 8 steps) on 16 vCPUs (AMD EPYC), summing to 14 min.", "r²SCAN single point with band energies (18 atoms, 360 k-points, bands at 167 k-points, spin-polarised): 94 s on 16 vCPUs (AMD EPYC).", "Together these used 8.9 vCPU-hours."]}}